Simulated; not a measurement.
{"formula": "Mg2HfPt", "space_group": "F-43m", "property": "orbital make-up of the electronic states", "method": {"name": "r²SCAN, with Löwdin's projections of the states", "program": "our DFT code", "known_error": "In our tests on 61 crystals, our DFT code and VASP agreed within 0.05 eV on a centre and 1 point on a share nine times in ten, but another choice of orbitals often changes a share by 10 to 60% of itself, and typically moves a centre by 0.1 eV, or by 0.3 for an early metal's d and 0.7 for a metal's p."}, "notes": ["Our DFT code projects the states on free atoms' orbitals, made orthogonal by Löwdin's method, and our own script averages over energy, so counts and shares are approximate.", "A shell's centre is the mean energy of the middle 80% of its filled states, over all its element's atoms, and its marks are the means around their 10% and 90% points. Its count includes its share of the bonds, so a formally empty shell has one too.", "Energies are from the valence-band top, and states are counted down to −12 eV, or −17 for Hf 5d. A shell may have gaps between its marks, so its centre is a mean and needn't be a level. Weight in a distant band can pull a mark far out, and the centre too.", "The shares of the highest filled and the lowest empty state are means over any states that are degenerate with them. Those within 0.3 eV can differ, since a flatter band nearby can outweigh that state.", "The rest of the states lies in shells that aren't named, such as most elements' outer s, or in no orbital, as between the atoms. Most metals' empty p shells aren't projected on, so their neighbours' counts and shares take in part of that weight.", "These states are calculated without spin–orbit coupling, which would split Hf 5d and Pt 5d.", "The remaining notes are on the crystal's structure and ground state.", "In an intermetallic compound, boride, carbide or silicide of a transition metal, the gap in r²SCAN can be too wide as well as too narrow."], "structure": {"cell": {"a": 6.568}, "sites": [["Mg", "4a", 0, 0, 0], ["Mg", "4c", 0.25, 0.25, 0.25], ["Hf", "4b", 0.5, 0.5, 0.5], ["Pt", "4d", 0.75, 0.75, 0.75]], "relaxed_in": "r²SCAN", "starting_structure": "a calculated one from the Open Quantum Materials Database"}, "values": {"filled_shells": {"Hf 5d": {"electrons_per_atom": 3.7, "centre_eV": -1.86, "lower_mark_eV": -4.5, "upper_mark_eV": -0.2}, "Pt 5d": {"electrons_per_atom": 9.0, "centre_eV": -3.61, "lower_mark_eV": -4.4, "upper_mark_eV": -2.5}}, "shares_within_0.3_eV_of_the_valence_band_top_percent": {"Hf 5d": 69, "Pt 5d": 7, "the rest": 24}, "shares_within_0.3_eV_of_the_conduction_band_bottom_percent": {"Pt 5d": 33, "Hf 5d": 29, "the rest": 38}, "shares_of_the_highest_filled_state_percent": {"Hf 5d": 69, "Pt 5d": 14, "the rest": 17}, "shares_of_the_lowest_empty_state_percent": {"Pt 5d": 42, "Hf 5d": 27, "the rest": 30}}, "ground_state": {"method": "r²SCAN", "program": "our DFT code", "energy_above_hull_meV_per_atom": 71, "magnetic_order": "none"}, "run_times": {"this_property": ["Our DFT code, r²SCAN single point with density of states (4 atoms, 8×8×8 k-mesh, 15×15×15 k-mesh for the density of states): 18 s on 4 vCPUs (Intel Xeon)."]}}